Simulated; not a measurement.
{"material": "amorphous SiO₂/largely crystalline HfO₂ with an oxide layer of 50% Pb and 50% Ti", "family": "dipole layers between amorphous silica and largely crystalline hafnia", "design": {"dopant": "Ti", "codopant": "Pb", "share": 50}, "added_cations_1e14_per_cm2": {"Pb": 3.63, "Ti": 3.63}, "method": "Learned potentials made this structure. NEP89 quenched the two films, and PET-MAD relaxed them, and then, with every mass set to 25 u, melted the middle of the stack at 5000 K, held it at 3200 K for 4.5 ps, cooled it to 1400 K in 9 ps and then to 100 K, and relaxed it. r²SCAN at 500 eV (PAW, Γ point, dipole correction) then relaxed it for up to 12 steps, towards 0.12 eV/Å. Atoms tagged 0 stayed where the potentials put them, and those tagged 2 moved as one body. The undoped stacks' and crystalline oxides' values were calculated beforehand in the DFT code, with the same PAW files. A threshold shift is the vacuum step of a blank, which is the same stack with a layer of HfO₂, less this stack's.", "check_against_measurements": "This method missed its check: for six elements, differences between mean shifts were 0.32 V off, where 0.25 was allowed and predicting no change gives 0.44. That supports a large change's direction, and not its size. The other quantities are unchecked. No measured shift was compared for Pb. Measured with Ti alone, in other stacks: about +0.25 V for 1 nm of its oxide (Maeng et al., Applied Physics Letters 96, 082905, 2010).", "limits": "There is no silicon channel, gate metal or fixed charge, and the layer was put at the interface by hand. The potentials have no explicit long-range electrostatics. PET-MAD's energies favour large dipoles more than r²SCAN's do, so it probably exaggerates differences between layers. The slab's free faces can set its gap. The melt's height is fixed by an assumed volume for each oxide, which the added thickness mostly repeats.", "note": "This is one small glass. Its step scatters from glass to glass by 0.6 to 1.2 V, depending on the layer, so only the mean of many is a prediction. A state's shares are as the DFT code divides it among the atoms, and another division would give other shares.", "zero_of_the_shifts": "The blank only adds HfO₂ to HfO₂, which should shift nothing, yet its vacuum step lies 0.26 ± 0.05 V from that of the stack with no layer, for an unknown cause. So the zero of these shifts is unsure by about that much, and those from the blank were mostly more negative than the measured ones.", "threshold_shift_of_all_cells_V": {"mean": -0.456, "standard_error": 0.061, "cells": 127, "mean_from_the_stack_with_no_layer": -0.196}, "r2SCAN": {"vacuum_step_hafnia_less_silica_eV": -1.004, "slab_gap_eV": 2.721, "highest_filled_state_shares": {"O": 0.77, "Si": 0.0, "Hf": 0.05, "Ti": 0.01, "Pb": 0.17}, "lowest_empty_state_shares": {"O": 0.17, "Si": 0.01, "Hf": 0.01, "Ti": 0.81, "Pb": 0.01}, "threshold_shift_V": -0.641, "largest_force_left_eV_per_angstrom": 0.066, "dopants": {"Pb": {"effective_coordination_number": 3.83, "oxygen_bond_angstrom": 2.352, "share_of_its_oxygens_on_Si": 0.33, "share_of_its_oxygens_on_Hf": 0.53}, "Ti": {"effective_coordination_number": 4.59, "oxygen_bond_angstrom": 1.899, "share_of_its_oxygens_on_Si": 0.31, "share_of_its_oxygens_on_Hf": 0.44}}, "Si_O_Si_bridges": 46, "oxygens_on_one_Si": 5, "O_O_bonds": 0}, "structure_from_the_learned_potentials": {"cell_angstrom": [10.5, 10.5, 29.0], "elements": "O Si Si O O Si Si O O Si O O Si O O O O O Si O O O O O O O O O Si O O Si O O O Si Si O O O Si O O O Si O O Si O O Si Si Si O Si O O O O Si O O Si Si Si O Si Si O O O O O O Hf O Hf Hf O O O O Hf Hf O Hf O O O O O O Hf Hf O O Hf Hf O O Hf O O Hf Hf O O O O Hf Hf O O Hf O O Hf O O O O O Hf O O Hf O Hf O Hf O O O O Hf O O O Hf O O O O Hf O O Ti Ti O Ti O O O Pb Pb O O Ti O Pb O O O Pb", "tags": "01110100000101101000111101010101000000001111011110100011100101011101100111221122212122111222121122112212222111121121112212121211122222121122112111111111111111111111", "positions_angstrom": [[0.079, 10.281, 7.528], [7.627, 3.033, 11.545], [6.89, 5.713, 10.675], [1.219, 3.624, 9.73], [1.404, 2.57, 7.324], [6.636, 3.308, 8.934], [5.028, 10.358, 6.892], [2.867, 2.865, 5.214], [10.083, 4.404, 7.547], [9.795, 4.608, 5.936], [2.537, 8.238, 8.296], [7.808, 2.761, 9.938], [1.362, 2.436, 5.702], [0.885, 8.206, 12.426], [4.628, 0.475, 10.889], [9.0, 10.304, 5.369], [7.806, 6.974, 10.277], [5.268, 10.115, 8.471], [1.043, 3.939, 8.124], [8.203, 4.44, 5.585], [8.67, 9.136, 9.008], [5.548, 6.247, 11.417], [1.899, 1.148, 10.311], [0.815, 9.258, 9.821], [4.459, 1.349, 6.588], [0.357, 0.032, 12.138], [0.972, 0.906, 5.312], [4.323, 8.302, 10.276], [0.024, 10.211, 5.89], [0.954, 2.62, 12.289], [4.045, 9.175, 6.359], [4.794, 2.107, 10.844], [6.815, 3.069, 7.368], [0.403, 8.743, 5.369], [2.076, 5.134, 7.729], [9.358, 0.05, 8.58], [3.682, 5.298, 7.951], [0.218, 3.483, 5.175], [10.279, 6.094, 5.486], [7.656, 1.917, 5.249], [4.144, 6.732, 10.733], [0.544, 5.61, 12.47], [7.672, 4.691, 11.716], [3.437, 2.912, 11.23], [0.621, 7.326, 6.109], [3.882, 5.666, 9.524], [6.04, 2.558, 11.834], [5.15, 9.678, 10.029], [6.628, 9.369, 10.607], [2.228, 7.192, 5.898], [10.034, 9.116, 12.812], [4.264, 2.882, 6.06], [7.805, 0.562, 6.114], [8.265, 0.832, 7.659], [0.665, 0.164, 10.554], [5.275, 2.531, 9.362], [6.545, 4.893, 9.312], [6.435, 10.212, 6.11], [4.238, 3.925, 7.317], [1.317, 6.81, 11.74], [4.31, 6.599, 7.197], [1.008, 6.783, 10.117], [3.308, 7.849, 6.907], [1.841, 2.668, 10.919], [1.099, 7.912, 8.964], [9.854, 0.861, 9.862], [7.058, 3.302, 5.797], [8.015, 8.575, 10.37], [2.95, 6.651, 11.81], [5.545, 3.432, 5.18], [0.199, 7.421, 7.694], [8.608, 2.252, 12.533], [9.771, 7.069, 20.149], [4.507, 5.504, 18.091], [4.223, 3.712, 22.299], [0.342, 3.715, 23.773], [5.731, 8.939, 19.719], [5.414, 1.985, 16.406], [5.639, 5.467, 21.816], [3.109, 5.462, 22.011], [2.783, 0.211, 23.821], [4.366, 9.003, 18.192], [6.887, 1.961, 23.399], [0.683, 5.407, 19.618], [8.36, 5.462, 22.011], [6.888, 8.961, 23.399], [1.799, 5.102, 17.881], [9.439, 8.914, 18.544], [7.02, 7.27, 19.697], [8.033, 7.21, 23.823], [5.592, 3.715, 23.771], [5.636, 1.965, 21.814], [3.287, 3.848, 18.282], [1.638, 8.96, 23.401], [6.936, 2.098, 17.869], [9.725, 3.658, 20.146], [1.638, 5.461, 23.401], [4.225, 7.212, 22.3], [9.411, 0.004, 16.507], [6.472, 2.103, 14.835], [1.638, 1.961, 23.399], [0.342, 0.215, 23.772], [4.279, 1.914, 18.349], [9.475, 3.712, 22.299], [9.474, 7.214, 22.299], [0.341, 7.216, 23.775], [0.387, 1.966, 21.815], [9.58, 2.031, 18.127], [9.705, 0.329, 20.116], [8.54, 7.064, 18.395], [5.76, 5.566, 19.691], [3.11, 8.961, 22.011], [7.151, 5.341, 17.974], [8.386, 3.716, 18.577], [8.033, 0.211, 23.822], [1.798, 3.56, 19.81], [8.459, 0.194, 18.477], [4.474, 3.804, 20.081], [2.783, 7.209, 23.824], [3.109, 1.964, 22.01], [4.594, 7.223, 20.233], [8.36, 8.963, 22.011], [3.08, 0.155, 18.431], [2.784, 3.711, 23.825], [1.704, 7.194, 19.532], [9.474, 0.213, 22.298], [1.772, 0.269, 19.972], [5.778, 1.968, 19.755], [6.908, 9.248, 17.893], [4.223, 0.213, 22.298], [5.591, 0.216, 23.772], [0.389, 5.466, 21.817], [8.36, 1.963, 22.009], [5.591, 7.215, 23.774], [0.625, 8.911, 19.666], [0.388, 8.965, 21.815], [1.642, 9.333, 17.91], [1.642, 1.688, 17.68], [6.888, 5.461, 23.401], [5.638, 8.965, 21.816], [9.655, 5.341, 18.225], [6.995, 3.688, 19.974], [8.034, 3.711, 23.823], [0.592, 1.952, 19.666], [6.978, 0.298, 19.874], [8.603, 7.518, 16.404], [10.427, 1.605, 13.505], [0.264, 1.357, 16.275], [4.449, 0.174, 20.154], [8.724, 9.043, 15.436], [1.086, 0.796, 14.79], [4.214, 3.56, 16.378], [4.536, 0.186, 16.278], [2.72, 7.232, 17.403], [6.933, 0.564, 13.372], [6.974, 9.486, 15.236], [9.967, 2.538, 15.096], [5.574, 9.139, 16.537], [5.025, 7.568, 15.978], [5.76, 5.447, 16.015], [9.319, 10.324, 13.85], [8.926, 8.892, 11.63], [9.478, 7.985, 13.991], [9.482, 5.67, 13.889]]}, "structure_after_r2SCAN": {"cell_angstrom": [10.5, 10.5, 29.0], "elements": "O Si Si O O Si Si O O Si O O Si O O O O O Si O O O O O O O O O Si O O Si O O O Si Si O O O Si O O O Si O O Si O O Si Si Si O Si O O O O Si O O Si Si Si O Si Si O O O O O O Hf O Hf Hf O O O O Hf Hf O Hf O O O O O O Hf Hf O O Hf Hf O O Hf O O Hf Hf O O O O Hf Hf O O Hf O O Hf O O O O O Hf O O Hf O Hf O Hf O O O O Hf O O O Hf O O O O Hf O O Ti Ti O Ti O O O Pb Pb O O Ti O Pb O O O Pb", "tags": "01110100000101101000111101010101000000001111011110100011100101011101100111221122212122111222121122112212222111121121112212121211122222121122112111111111111111111111", "positions_angstrom": [[0.079, 10.281, 7.528], [7.668, 2.999, 11.528], [6.961, 5.682, 10.637], [1.241, 3.616, 9.726], [1.404, 2.57, 7.324], [6.658, 3.282, 8.933], [5.028, 10.358, 6.892], [2.867, 2.865, 5.214], [10.083, 4.404, 7.547], [9.795, 4.608, 5.936], [2.537, 8.238, 8.296], [7.832, 2.72, 9.92], [1.362, 2.436, 5.702], [0.986, 8.192, 12.404], [4.685, 0.45, 10.897], [9.0, 10.304, 5.369], [7.886, 6.927, 10.222], [5.268, 10.115, 8.471], [1.043, 3.939, 8.124], [8.203, 4.44, 5.585], [8.679, 9.123, 8.966], [5.621, 6.244, 11.352], [1.927, 1.136, 10.25], [0.808, 9.241, 9.796], [4.459, 1.349, 6.588], [0.41, -0.003, 12.09], [0.972, 0.906, 5.312], [4.338, 8.292, 10.258], [0.024, 10.211, 5.89], [1.004, 2.58, 12.268], [4.045, 9.175, 6.359], [4.834, 2.082, 10.844], [6.815, 3.069, 7.368], [0.403, 8.743, 5.369], [2.076, 5.134, 7.729], [9.358, 0.05, 8.58], [3.682, 5.298, 7.951], [0.218, 3.483, 5.175], [10.279, 6.094, 5.486], [7.656, 1.917, 5.249], [4.199, 6.72, 10.71], [0.649, 5.577, 12.471], [7.725, 4.659, 11.688], [3.47, 2.876, 11.226], [0.621, 7.326, 6.109], [3.905, 5.646, 9.519], [6.081, 2.541, 11.825], [5.184, 9.657, 10.02], [6.661, 9.304, 10.576], [2.228, 7.192, 5.898], [10.102, 9.063, 12.746], [4.264, 2.882, 6.06], [7.805, 0.562, 6.114], [8.265, 0.832, 7.659], [0.695, 0.156, 10.51], [5.294, 2.515, 9.36], [6.592, 4.871, 9.283], [6.435, 10.212, 6.11], [4.238, 3.925, 7.317], [1.401, 6.78, 11.734], [4.31, 6.599, 7.197], [1.067, 6.766, 10.116], [3.308, 7.849, 6.907], [1.877, 2.643, 10.893], [1.109, 7.893, 8.962], [9.866, 0.856, 9.857], [7.058, 3.302, 5.797], [8.057, 8.53, 10.327], [3.032, 6.624, 11.814], [5.545, 3.432, 5.18], [0.199, 7.421, 7.694], [8.667, 2.208, 12.488], [9.797, 6.836, 19.964], [4.502, 5.288, 17.914], [4.262, 3.48, 22.122], [0.38, 3.482, 23.597], [5.74, 8.708, 19.534], [5.445, 1.757, 16.25], [5.678, 5.235, 21.639], [3.148, 5.23, 21.834], [2.822, -0.022, 23.645], [4.38, 8.789, 17.996], [6.926, 1.729, 23.223], [0.706, 5.176, 19.432], [8.4, 5.23, 21.835], [6.927, 8.728, 23.223], [1.804, 4.851, 17.683], [9.442, 8.689, 18.385], [7.032, 7.052, 19.497], [8.072, 6.978, 23.646], [5.631, 3.483, 23.594], [5.675, 1.732, 21.637], [3.295, 3.615, 18.1], [1.677, 8.727, 23.224], [6.957, 1.866, 17.722], [9.753, 3.437, 19.976], [1.677, 5.228, 23.225], [4.264, 6.98, 22.124], [9.448, -0.184, 16.382], [6.574, 1.903, 14.737], [1.677, 1.729, 23.223], [0.381, -0.018, 23.596], [4.3, 1.672, 18.171], [9.514, 3.48, 22.123], [9.513, 6.981, 22.123], [0.38, 6.984, 23.599], [0.426, 1.733, 21.639], [9.606, 1.808, 17.984], [9.744, 0.098, 19.948], [8.564, 6.83, 18.226], [5.766, 5.341, 19.513], [3.149, 8.729, 21.835], [7.162, 5.11, 17.813], [8.402, 3.489, 18.421], [8.072, -0.022, 23.645], [1.828, 3.344, 19.655], [8.475, -0.022, 18.34], [4.5, 3.572, 19.897], [2.822, 6.976, 23.647], [3.148, 1.731, 21.834], [4.615, 6.997, 20.048], [8.399, 8.73, 21.834], [3.098, -0.068, 18.283], [2.823, 3.479, 23.648], [1.72, 6.966, 19.319], [9.512, -0.02, 22.121], [1.804, 0.046, 19.816], [5.798, 1.74, 19.583], [6.925, 9.045, 17.703], [4.262, -0.02, 22.122], [5.63, -0.016, 23.595], [0.428, 5.234, 21.64], [8.399, 1.731, 21.833], [5.63, 6.983, 23.598], [0.639, 8.69, 19.487], [0.427, 8.733, 21.639], [1.649, 9.13, 17.736], [1.676, 1.502, 17.535], [6.927, 5.228, 23.224], [5.677, 8.733, 21.64], [9.67, 5.107, 18.045], [7.022, 3.457, 19.815], [8.073, 3.478, 23.647], [0.624, 1.738, 19.518], [7.0, 0.066, 19.721], [8.668, 7.286, 16.235], [10.455, 1.541, 13.442], [0.283, 1.196, 16.179], [4.47, -0.062, 19.979], [8.763, 8.86, 15.336], [1.119, 0.68, 14.683], [4.245, 3.329, 16.211], [4.586, -0.028, 16.045], [2.734, 7.012, 17.191], [7.011, 0.393, 13.247], [7.025, 9.268, 15.049], [9.983, 2.417, 15.042], [5.598, 8.925, 16.345], [5.066, 7.346, 15.807], [5.761, 5.203, 15.858], [9.353, 10.238, 13.774], [8.994, 8.837, 11.566], [9.556, 7.886, 13.887], [9.579, 5.581, 13.893]]}, "run_times": ["melt and quench of 2 cells with the learned potential PET-MAD, 64 runs (164 atoms): 3,334 to 6,077 s each on 4 vCPUs (AMD EPYC).", "r²SCAN relaxation, 127 runs (164 atoms): 115 to 1,108 s each on 16 vCPUs (AMD EPYC, Intel Xeon).", "HSE06 single point, 4 runs (164 atoms): 477 to 693 s each on 16 vCPUs (AMD EPYC)."]}